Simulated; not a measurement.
{"formula": "La3Pd2Ge3", "space_group": "Cmcm", "property": "relaxed structure and formation energy", "method": {"name": "r²SCAN", "program": "dft", "known_error": "On alloys and other crystals with few anions or none in our tests, it missed measured formation enthalpies by 0.05 eV per atom and volumes by 1.5% on average. Its competing phases and elements may have used any of our builds. Put on one zero, their energies agreed within 0.13 meV per atom in nine of ten, but about one magnetic run in fifty ended in another state."}, "notes": ["The hull is built from a list of measured and predicted phases of these elements, in the same method. Most of those were relaxed by a learned potential and then loosely by DFT, which in a few left the potential's cell as it was.", "In our tests the cohesive energies of 22 transition metals missed by 0.4 eV per atom on average, and a compound carries its elements' errors in proportion.", "The states at the Fermi level are averaged over about 0.1 eV.", "A label such as La1 counts that element's sites, in the structure's order.", "The formation energy is relative to double hcp La, fcc Pd (ferromagnetic in r²SCAN, unlike the real metal; the moments lower that metal by about 10 meV per Pd atom) and diamond Ge.", "Our list of phases has no other structure of this formula, so none was compared."], "caution": "Some of these results are doubtful; see the notes after them.", "values": {"formation_energy_eV_per_atom": -1.009, "energy_above_hull_meV_per_atom": 0, "cohesive_energy_eV_per_atom": 4.96, "band_gap_eV": 0.0, "states_at_fermi_level_per_eV_per_atom": 0.43, "unenhanced_sommerfeld_coefficient_mJ_per_K2_per_mol_of_atoms": 1.01, "density_g_per_cm3": 7.29, "volume_Å3_per_atom": 24.12, "magnetic_order": "none", "dimensions_of_bonding": 3, "is_polar": false, "nearest_neighbours_Å": {"Ge–Ge": 2.48, "Pd–Ge": 2.57, "La–Pd": 3.09, "La–Ge": 3.16}, "neighbours": {"La1": "4 Pd at 3.09 Å, 5 Ge (2 at 3.16, 1 at 3.21 and 2 at 3.22 Å) and 2 La at 3.93 Å", "La2": "7 Ge at 3.18 to 3.39 Å, 4 Pd (2 at 3.23, 1 at 3.26 and 1 at 3.38 Å) and 1 La at 3.93 Å", "Pd": "3 Ge (2 at 2.57 and 1 at 2.64 Å) and 6 La at 3.09 to 3.38 Å", "Ge1": "2 Pd at 2.64 Å (103° apart) and 7 La (1 at 3.21, 2 at 3.22 and 4 at 3.37 Å)", "Ge2": "1 Ge at 2.48 Å, 2 Pd at 2.57 Å and 6 La at 3.16 to 3.39 Å"}, "lowest_mixture_of_other_formulas": [{"formula": "LaPdGe", "space_group": "Pnma", "share_of_atoms": 0.675, "formation_energy_eV_per_atom": -1.019, "structure_is_by_analogy": true}, {"formula": "La4Ge3", "space_group": "I-43d", "share_of_atoms": 0.175, "formation_energy_eV_per_atom": -0.974, "structure_is_by_analogy": true}, {"formula": "La2PdGe3", "space_group": "Fmmm", "share_of_atoms": 0.15, "formation_energy_eV_per_atom": -0.979, "structure_is_from": "Alexandria"}], "energy_above_that_mixture_meV_per_atom": -4}, "structure": {"cell": {"a": 4.383, "b": 11.16, "c": 15.781}, "sites": [["La", "4c", 0, 0.0895, 0.25], ["La", "8f", 0, 0.3637, 0.0942], ["Pd", "8f", 0, 0.3463, 0.6193], ["Ge", "4c", 0, 0.8014, 0.25], ["Ge", "8f", 0, 0.0861, 0.0496]], "relaxed_in": "r²SCAN", "before_relaxation": {"source": "a guess, made by putting other elements into a known structure and scaling its cell", "space_group": "Cmcm", "cell": {"a": 4.522, "b": 10.827, "c": 15.26}, "sites": [["La", "4c", 0, 0.1368, 0.25], ["La", "8f", 0, 0.4098, 0.1083], ["Pd", "8f", 0, 0.2984, 0.6038], ["Ge", "4c", 0, 0.8415, 0.25], ["Ge", "8f", 0, 0.1216, 0.0377]]}}, "notes_on_the_results": {"notes": ["DFT reaches this structure both by itself and after a learned potential has taken the relaxation's first steps. No distortion of lower symmetry was looked for, except any that an order of spins or orbitals brings, so the crystal may be unstable against one.", "The crystal's relaxation moved far from the starting structure.", "The relaxed crystal is itself among the listed phases, one from Alexandria.", "No lower state came from starting with parallel or opposed spins."]}, "run_times": {"relaxation_and_ground_state": ["The learned potential PET-MAD, first guess at the structure, which DFT may not use (16 atoms): 21 s on 4 vCPUs (Intel Xeon).", "r²SCAN single point, 3 runs (16 atoms): from 25 s (96 k-points, light settings) to 47 s (30 k-points, spin-polarised) on 4 vCPUs (Intel Xeon), summing to 1.9 min.", "r²SCAN single point, 9 runs: from 17 s (16 atoms, 96 k-points, spin-polarised, light settings) to 73 s (32 atoms, 48 k-points, spin-polarised, light settings) on 16 vCPUs, summing to 4.5 min.", "r²SCAN relaxation, 2 runs (16 atoms): 27 s (40 k-points, 8 steps) and 29 s (120 k-points, 6 steps) on 16 vCPUs (Intel Xeon).", "r²SCAN single point with band energies (16 atoms, 120 k-points, bands at 130 k-points): 28 s on 16 vCPUs (Intel Xeon).", "Together these used 1.7 vCPU-hours."]}}